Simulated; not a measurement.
{"formula": "RbMnF3", "space_group": "Pm-3m", "property": "relaxed structure and ground state", "method": {"name": "RPBE", "program": "dft", "in_general": "The crystal is relaxed with density functional theory in a plane-wave PAW code, using RPBE, a GGA functional, with spin. DFT starts from a learned potential's guess (PET-MAD or PET-OMat) where that lies near the starting structure, and from the starting structure too where the guess goes far. A few collinear magnetic orders are tried wherever a moment survives, and the relaxation keeps the starting symmetry unless such an order lowers it. All this is at 0 K, for perfectly ordered crystals, without zero-point energy, spin–orbit coupling, a Hubbard U or long-range dispersion forces."}, "structure": {"cell": {"a": 4.391}, "sites": [["Rb", "1a", 0, 0, 0], ["Mn", "1b", 0.5, 0.5, 0.5], ["F", "3c", 0, 0.5, 0.5]], "relaxed_in": "RPBE", "starting_structure": "a calculated one from the Materials Project", "before_relaxation": {"space_group": "Pm-3m", "cell": {"a": 4.232}, "sites": [["Rb", "1a", 0, 0, 0], ["Mn", "1b", 0.5, 0.5, 0.5], ["F", "3c", 0, 0.5, 0.5]]}}, "values": {"volume_Å3_per_atom": 16.93, "density_g_per_cm3": 3.87, "formation_energy_eV_per_atom": -2.516, "band_gap_eV": 3.18, "least_direct_gap_eV": 3.29, "magnetic_order": "antiferromagnetic", "net_spin_moment_μB_per_formula_unit": 0.0, "largest_atomic_spin_moment_μB": 4.25}, "notes_on_the_results": {"notes": ["Relaxed RbMnF₃: space group Pm-3m, 5 atoms in the primitive cell, 16.93 Å³ per atom, 3.87 g/cm³", "Neighbours: Rb has 12 F at 3.10 Å [RbF₁₂ cuboctahedron]. Mn has 6 F at 2.20 Å [MnF₆ octahedron]. F has 2 Mn at 2.20 Å (180° apart) and 4 Rb at 3.10 Å. The shortest Rb–Mn distance is 3.80 Å.", "Formation energy: −2.516 eV per atom, from bcc Rb (space group Im-3m), α-Mn (space group I-43m, taken as ferrimagnetic, unlike the real metal) and F₂ molecules.", "Magnetism: antiferromagnetic, with no net moment. Spins are opposed in all of the Mn–Mn pairs at 4.39 Å and in none at 6.21 Å. The spins form alternating (111) layers, 2.5 Å apart. The pairs that F bridges at over 140° are Mn–F–Mn at 4.39 Å (180°), all opposed. The moments within atomic spheres, whose radii are about 0.4 of each atom's shortest bond and so grow with it, are Mn ±4.25 μB.", "This is the lowest state found from four collinear starts. On the structure relaxed from parallel spins, rougher runs with fewer k-points give the states these energies in meV per Mn, by the share of Mn–Mn pairs that are opposed: this order (all at 4.39 Å), −44; 2/3 at 4.39 Å, −31; 1/3 at 4.39 Å, −16.1; parallel, 0. With the full k-points, and relaxed only where that promised a gain, this state lies 44 meV per Mn below parallel spins. This order promised next to none, so its structure is the one to which the parallel start relaxed.", "Band gap (RPBE): 3.18 eV, indirect. The least direct gap is 3.29 eV. That is in the zone of the magnetic cell, which is twice as large as the crystal's primitive cell and folds its bands."]}, "run_times": {"this_calculation": ["RPBE single point, 9 runs (spin-polarised): from 2 s (5 atoms, 108 k-points) to 7 s (10 atoms, 4×4×4 k-mesh, light settings) on 4 vCPUs, summing to 33 s.", "RPBE relaxation (5 atoms, 108 k-points, spin-polarised, 5 steps): 5 s on 4 vCPUs (AMD EPYC).", "RPBE single point with band energies, 2 runs (10 atoms, 6×6×6 k-mesh, spin-polarised): 5 s (bands at 12 k-points) and 16 s (bands at 32 k-points) on 4 vCPUs.", "Together these used 3.9 vCPU-minutes."]}}